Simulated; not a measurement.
{"material": "amorphous SiO₂/largely crystalline HfO₂ with an oxide layer of Mg, at 3.6×10¹⁴ cations/cm²", "family": "thinner and thicker dipole layers between amorphous silica and largely crystalline hafnia", "design": {"dopant": "Mg", "codopant": null, "share": 50, "cations": 4}, "added_cations_1e14_per_cm2": {"Mg": 3.63}, "method": "Learned potentials made this structure. NEP89 quenched the two films, and PET-MAD relaxed them, and then, with every mass set to 25 u, melted the middle of the stack at 5000 K, held it at 3200 K for 4.5 ps, cooled it to 1400 K in 9 ps and then to 100 K, and relaxed it. r²SCAN at 500 eV (PAW, Γ point, dipole correction) then relaxed it for up to 12 steps, towards 0.12 eV/Å. Atoms tagged 0 stayed where the potentials put them, and those tagged 2 moved as one body. The undoped stacks' and crystalline oxides' values were calculated beforehand in the DFT code, with the same PAW files. A threshold shift is the vacuum step of a blank, which is the same stack with a layer of HfO₂, less this stack's. The blank's layer has as many cations as this one. What HSE06 adds to the blank is taken from a blank with eight. No cell was tested for whether bonds still join the silica to the hafnia.", "check_against_measurements": "At this dose the method failed its check. With La, Al and Y, mean shifts from the blank were 0.165 V off, where predicting no shift gives 0.166, though the three came out in the measured order. From the stack with no layer, which wasn't the check's zero, they were 0.05 V off. The measured values were interpolated or scaled from other doses, and the other elements and quantities are unchecked at this one. Measured with Mg alone, in other stacks: −0.2 V (Ritzenthaler et al., ICICDT 2015) and −0.5 V (Sato et al., VLSI Symposium 2008), both at unknown doses.", "limits": "There is no silicon channel, gate metal or fixed charge, and the layer was put at the interface by hand. The potentials have no explicit long-range electrostatics. PET-MAD's energies favour large dipoles more than r²SCAN's do, so it probably exaggerates differences between layers. The slab's free faces can set its gap. The melt's height is fixed by an assumed volume for each oxide, which the added thickness mostly repeats.", "note": "This is one small glass. Its step scatters from glass to glass by 0.6 to 1.2 V, depending on the layer, so only the mean of many is a prediction. A state's shares are as the DFT code divides it among the atoms, and another division would give other shares.", "zero_of_the_shifts": "The blank only adds HfO₂ to HfO₂, which should shift nothing, yet its vacuum step lies 0.21 ± 0.05 V from that of the stack with no layer, for an unknown cause. So the zero of these shifts is unsure by about that much, and those from the blank were mostly more negative than the measured ones.", "threshold_shift_of_all_cells_V": {"mean": -0.235, "standard_error": 0.078, "cells": 127, "mean_from_the_stack_with_no_layer": -0.021}, "r2SCAN": {"vacuum_step_hafnia_less_silica_eV": 0.881, "slab_gap_eV": 3.229, "highest_filled_state_shares": {"O": 0.95, "Si": 0.0, "Hf": 0.05, "Mg": 0.0}, "lowest_empty_state_shares": {"O": 0.66, "Si": 0.22, "Hf": 0.01, "Mg": 0.11}, "threshold_shift_V": -1.206, "largest_force_left_eV_per_angstrom": 0.065, "dopants": {"Mg": {"effective_coordination_number": 4.49, "oxygen_bond_angstrom": 2.054, "share_of_its_oxygens_on_Si": 0.26, "share_of_its_oxygens_on_Hf": 0.84}}, "Si_O_Si_bridges": 41, "oxygens_on_one_Si": 14, "O_O_bonds": 0}, "structure_from_the_learned_potentials": {"cell_angstrom": [10.5, 10.5, 28.0], "elements": "O Si O O O O Si O O O Si O O O Si O O Si O Si O Si O O O Si O Si Si O Si Si O O O O Si O O O O O Si O O O O O Si Si Si Si O O O O O O O O Si O O Si Si Si O O Si O Si O Hf O O O Hf Hf Hf O O O Hf Hf O O O Hf Hf O O Hf O O O O Hf O O Hf Hf Hf O O O O O O Hf O Hf O O O O O Hf O Hf Hf O Hf O Hf O O O O O O Hf O Hf O O O O O Hf Hf O O O O O Mg O Mg O Mg Mg O", "tags": "10101111011001011011101010001011110111000010000100101010010000010110110022222221112212211212111112211222112221112121212121212121221122121211121111111111", "positions_angstrom": [[7.459, 2.479, 13.661], [9.276, 6.598, 9.053], [1.199, 10.141, 10.306], [2.996, 5.014, 5.336], [4.102, 9.01, 13.103], [9.588, 6.762, 12.777], [7.036, 3.36, 12.402], [6.99, 0.562, 15.31], [1.563, 6.036, 7.067], [8.762, 6.3, 10.494], [0.056, 0.406, 11.377], [9.256, 2.443, 7.62], [2.486, 1.594, 9.06], [6.867, 2.272, 11.208], [8.118, 1.306, 7.509], [6.333, 6.511, 12.602], [1.575, 2.306, 15.635], [5.619, 5.34, 8.607], [3.399, 0.551, 11.507], [2.74, 0.345, 10.071], [9.032, 2.977, 10.146], [3.418, 9.474, 7.59], [3.83, 6.054, 11.931], [8.483, 7.932, 8.534], [2.973, 0.69, 14.128], [4.455, 5.193, 6.038], [5.246, 6.572, 5.676], [1.819, 4.564, 6.403], [6.277, 1.618, 14.373], [4.248, 5.209, 7.696], [3.984, 0.099, 13.008], [0.088, 3.279, 10.448], [1.649, 9.674, 18.911], [0.129, 4.634, 11.349], [0.328, 7.123, 8.999], [5.565, 4.087, 12.546], [6.66, 6.581, 14.218], [2.788, 5.549, 14.518], [0.644, 3.569, 8.907], [4.739, 2.2, 7.753], [10.146, 8.079, 6.625], [4.772, 8.794, 7.014], [9.308, 5.529, 11.824], [6.522, 4.073, 8.087], [7.016, 1.912, 6.475], [3.622, 9.763, 9.192], [6.17, 6.789, 8.134], [2.026, 10.378, 16.571], [5.922, 2.996, 6.996], [5.887, 7.631, 6.761], [8.046, 1.707, 10.297], [8.675, 8.676, 7.109], [0.063, 9.925, 12.621], [8.685, 10.321, 7.157], [9.027, 0.486, 10.792], [0.257, 4.085, 6.3], [2.465, 3.141, 6.924], [8.167, 4.47, 12.2], [2.119, 8.528, 7.443], [7.323, 1.287, 8.924], [10.026, 3.853, 7.753], [3.101, 0.407, 6.857], [5.366, 3.873, 5.736], [5.312, 5.54, 11.78], [0.922, 7.451, 7.506], [2.619, 1.089, 15.655], [5.621, 5.322, 10.201], [9.201, 5.213, 8.154], [9.008, 5.773, 15.841], [6.97, 8.126, 14.498], [3.167, 1.871, 7.605], [7.318, 8.254, 6.271], [9.665, 2.449, 21.135], [8.31, 9.453, 22.595], [3.06, 5.949, 22.605], [8.31, 5.948, 22.597], [9.678, 5.948, 21.128], [7.009, 4.196, 22.234], [9.678, 9.45, 21.126], [9.068, 5.914, 19.024], [1.585, 7.634, 12.263], [3.485, 7.242, 16.801], [1.763, 7.699, 22.235], [7.015, 7.7, 22.226], [6.45, 4.561, 17.611], [8.252, 0.713, 20.645], [5.86, 2.451, 22.663], [0.36, 2.785, 17.215], [8.128, 7.716, 18.558], [3.002, 4.191, 20.654], [1.806, 7.977, 14.778], [1.756, 0.701, 22.242], [7.53, 9.525, 17.587], [4.176, 9.45, 18.944], [6.282, 7.218, 18.313], [9.522, 9.314, 18.991], [3.152, 7.257, 13.411], [0.608, 2.449, 22.664], [5.531, 4.197, 20.85], [5.413, 2.734, 17.31], [5.085, 6.074, 17.312], [4.426, 5.949, 21.132], [0.282, 4.197, 20.852], [5.87, 5.954, 22.655], [9.835, 9.17, 15.381], [10.421, 6.224, 15.172], [3.014, 7.701, 20.651], [5.53, 0.703, 20.85], [4.414, 2.45, 21.142], [4.053, 4.275, 16.882], [3.024, 0.666, 18.522], [3.882, 6.011, 19.005], [5.871, 9.448, 22.656], [1.767, 2.25, 18.466], [5.541, 7.701, 20.838], [9.596, 2.702, 18.954], [7.009, 0.702, 22.234], [7.156, 2.215, 18.101], [4.425, 9.451, 21.134], [0.14, 8.148, 13.781], [3.052, 2.452, 22.623], [2.827, 7.952, 18.609], [8.253, 4.19, 20.646], [8.183, 4.085, 18.537], [0.619, 5.953, 22.659], [8.526, 7.114, 16.647], [3.059, 9.452, 22.606], [4.332, 2.372, 18.996], [0.282, 0.704, 20.851], [3.001, 0.713, 20.656], [1.737, 6.194, 16.152], [5.366, 6.086, 15.073], [1.757, 4.196, 22.241], [8.302, 2.451, 22.614], [9.928, 0.884, 17.133], [0.292, 7.7, 20.842], [0.639, 1.958, 11.268], [8.265, 7.701, 20.641], [7.865, 9.363, 15.712], [0.304, 9.572, 17.378], [3.933, 1.3, 16.663], [0.618, 9.446, 22.658], [9.183, 4.357, 16.683], [5.44, 2.751, 15.176], [7.874, 5.59, 14.678], [2.843, 4.063, 18.616], [1.353, 4.653, 17.346], [1.204, 8.161, 10.551], [1.058, 7.598, 17.547], [4.3, 4.357, 14.858], [8.393, 0.727, 18.526], [5.387, 0.876, 13.229]]}, "structure_after_r2SCAN": {"cell_angstrom": [10.5, 10.5, 28.0], "elements": "O Si O O O O Si O O O Si O O O Si O O Si O Si O Si O O O Si O Si Si O Si Si O O O O Si O O O O O Si O O O O O Si Si Si Si O O O O O O O O Si O O Si Si Si O O Si O Si O Hf O O O Hf Hf Hf O O O Hf Hf O O O Hf Hf O O Hf O O O O Hf O O Hf Hf Hf O O O O O O Hf O Hf O O O O O Hf O Hf Hf O Hf O Hf O O O O O O Hf O Hf O O O O O Hf Hf O O O O O Mg O Mg O Mg Mg O", "tags": "10101111011001011011101010001011110111000010000100101010010000010110110022222221112212211212111112211222112221112121212121212121221122121211121111111111", "positions_angstrom": [[7.241, 2.51, 13.78], [9.276, 6.598, 9.053], [1.135, 10.148, 10.188], [2.996, 5.014, 5.336], [3.883, 9.052, 13.231], [9.472, 6.732, 12.8], [6.97, 3.333, 12.447], [6.651, 0.603, 15.394], [1.563, 6.036, 7.067], [8.75, 6.283, 10.49], [0.032, 0.399, 11.285], [9.256, 2.443, 7.62], [2.486, 1.594, 9.06], [6.901, 2.19, 11.288], [8.118, 1.306, 7.509], [6.268, 6.5, 12.583], [1.252, 2.373, 15.706], [5.619, 5.34, 8.607], [3.219, 0.512, 11.548], [2.695, 0.312, 10.057], [9.004, 2.994, 10.12], [3.418, 9.474, 7.59], [3.75, 6.021, 12.065], [8.483, 7.932, 8.534], [2.686, 0.741, 14.193], [4.455, 5.193, 6.038], [5.246, 6.572, 5.676], [1.819, 4.564, 6.403], [5.998, 1.706, 14.463], [4.248, 5.209, 7.696], [3.74, 0.137, 13.106], [0.06, 3.289, 10.448], [1.306, 9.802, 18.99], [0.086, 4.629, 11.359], [0.328, 7.123, 8.999], [5.511, 4.052, 12.445], [6.415, 6.642, 14.221], [2.458, 5.561, 14.626], [0.644, 3.569, 8.907], [4.739, 2.2, 7.753], [10.146, 8.079, 6.625], [4.772, 8.794, 7.014], [9.25, 5.496, 11.849], [6.522, 4.073, 8.087], [7.016, 1.912, 6.475], [3.622, 9.763, 9.192], [6.17, 6.789, 8.134], [1.718, 10.451, 16.644], [5.922, 2.996, 6.996], [5.887, 7.631, 6.761], [8.038, 1.712, 10.297], [8.675, 8.676, 7.109], [0.007, 9.744, 12.391], [8.685, 10.321, 7.157], [9.018, 0.474, 10.7], [0.257, 4.085, 6.3], [2.465, 3.141, 6.924], [8.147, 4.402, 12.242], [2.119, 8.528, 7.443], [7.323, 1.287, 8.924], [10.026, 3.853, 7.753], [3.101, 0.407, 6.857], [5.366, 3.873, 5.736], [5.221, 5.533, 11.794], [0.922, 7.451, 7.506], [2.306, 1.161, 15.724], [5.502, 5.371, 10.188], [9.201, 5.213, 8.154], [8.714, 5.887, 15.938], [6.727, 8.188, 14.501], [3.167, 1.871, 7.605], [7.318, 8.254, 6.271], [9.29, 2.577, 21.236], [7.935, 9.581, 22.696], [2.684, 6.076, 22.706], [7.935, 6.076, 22.698], [9.303, 6.076, 21.229], [6.633, 4.324, 22.335], [9.303, 9.578, 21.227], [8.721, 6.034, 19.112], [1.464, 7.508, 12.389], [3.19, 7.34, 16.897], [1.388, 7.826, 22.336], [6.64, 7.827, 22.327], [6.135, 4.67, 17.685], [7.876, 0.841, 20.746], [5.485, 2.579, 22.764], [0.024, 2.875, 17.295], [7.811, 7.84, 18.659], [2.627, 4.319, 20.755], [1.628, 8.02, 14.871], [1.38, 0.829, 22.343], [7.277, 9.612, 17.606], [3.83, 9.574, 19.031], [5.958, 7.364, 18.393], [9.194, 9.433, 19.088], [3.02, 7.223, 13.548], [0.232, 2.577, 22.765], [5.156, 4.324, 20.951], [5.09, 2.843, 17.405], [4.771, 6.188, 17.439], [4.051, 6.077, 21.233], [-0.093, 4.324, 20.953], [5.495, 6.082, 22.756], [9.576, 9.26, 15.353], [10.142, 6.346, 15.276], [2.639, 7.829, 20.752], [5.154, 0.831, 20.951], [4.038, 2.578, 21.242], [3.729, 4.394, 16.969], [2.691, 0.788, 18.616], [3.57, 6.135, 19.095], [5.496, 9.575, 22.757], [1.416, 2.347, 18.545], [5.165, 7.828, 20.939], [9.251, 2.81, 19.026], [6.633, 0.83, 22.334], [6.815, 2.321, 18.2], [4.05, 9.578, 21.235], [-0.028, 8.1, 13.909], [2.676, 2.58, 22.724], [2.5, 8.081, 18.71], [7.877, 4.318, 20.747], [7.855, 4.207, 18.643], [0.243, 6.08, 22.76], [8.224, 7.233, 16.722], [2.684, 9.58, 22.707], [3.98, 2.508, 19.078], [-0.094, 0.831, 20.952], [2.625, 0.84, 20.756], [1.47, 6.266, 16.273], [5.028, 6.201, 14.971], [1.382, 4.324, 22.342], [7.927, 2.579, 22.715], [9.602, 0.978, 17.183], [-0.083, 7.828, 20.943], [0.596, 1.951, 11.256], [7.89, 7.829, 20.742], [7.601, 9.424, 15.738], [-0.014, 9.68, 17.47], [3.606, 1.417, 16.736], [0.242, 9.574, 22.758], [8.882, 4.481, 16.783], [5.174, 2.857, 15.253], [7.6, 5.662, 14.765], [2.512, 4.145, 18.719], [1.028, 4.745, 17.452], [0.772, 8.268, 10.872], [0.756, 7.711, 17.612], [3.975, 4.422, 14.983], [8.066, 0.837, 18.604], [5.103, 0.994, 13.3]]}, "run_times": ["melt and quench of 2 cells with the learned potential PET-MAD, 64 runs (152 atoms): 2,771 to 5,399 s each on 4 vCPUs (AMD EPYC, Intel Xeon).", "r²SCAN relaxation, 128 runs (152 atoms): 72 to 537 s each on 16 vCPUs (AMD EPYC, Intel Xeon).", "HSE06 single point, 4 runs (152 atoms): 340 to 747 s each on 16 vCPUs (AMD EPYC, Intel Xeon)."]}